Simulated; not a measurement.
{"formula": "EuRuOsP2", "space_group": "I-4m2", "property": "relaxed structure and formation energy", "method": {"name": "r²SCAN", "program": "our DFT code", "known_error": "On compounds other than oxides and halides in our tests, it missed measured formation enthalpies by 0.06 eV per atom and volumes by 1.6% on average. Its competing phases and elements may have used any of our builds. Put on one zero, their energies agreed within 0.13 meV per atom in nine of ten, but about one magnetic run in fifty ended in another state."}, "notes": ["A learned potential took the relaxation's first steps, and DFT finished it. No distortion of lower symmetry was looked for, except any that an order of spins or orbitals brings, so the crystal may be unstable against one.", "The values with spin–orbit coupling rest on a further run, with no atom moved and the spins started along c. All the others leave it out. In our tests on six compounds, our DFT code and VASP differed by 0.01 eV per atom on average in the coupling's effect on the formation energy.", "The hull is built from a list of measured and predicted phases of these elements, in the same method. Most of those were relaxed by a learned potential and then loosely by DFT, which in a few left the potential's cell as it was.", "In our tests the cohesive energies of 22 transition metals missed by 0.4 eV per atom on average, and a compound carries its elements' errors in proportion.", "The states at the Fermi level are averaged over about 0.1 eV.", "Our list of phases has no other structure of this formula, so none was compared.", "r²SCAN puts Eu's filled 4f levels too high, which narrows the gap of a compound of divalent Eu or closes it, and its volume can be 5% too small.", "r²SCAN can choose the wrong magnetic order in a metal."], "structure": {"cell": {"a": 4.039, "c": 10.763}, "sites": [["Eu", "2a", 0, 0, 0], ["Ru", "2c", 0, 0.5, 0.25], ["Os", "2d", 0, 0.5, 0.75], ["P", "4e", 0, 0, 0.3558]], "relaxed_in": "r²SCAN", "before_relaxation": {"source": "a calculated one from the Open Quantum Materials Database", "space_group": "I-4m2", "cell": {"a": 4.089, "c": 10.085}, "sites": [["Eu", "2a", 0, 0, 0], ["Ru", "2c", 0, 0.5, 0.25], ["Os", "2d", 0, 0.5, 0.75], ["P", "4e", 0, 0, 0.3635]]}}, "values": {"formation_energy_eV_per_atom": -0.939, "energy_above_hull_meV_per_atom": 0, "cohesive_energy_eV_per_atom": 5.61, "band_gap_eV": 0.0, "states_at_fermi_level_per_eV_per_atom": 0.45, "unenhanced_sommerfeld_coefficient_mJ_per_K2_per_mol_of_atoms": 1.06, "density_g_per_cm3": 9.55, "volume_Å3_per_atom": 17.56, "magnetic_order": "ferromagnetic", "kind_of_order_is_decided_in_this_method": true, "net_moment_μB_per_formula_unit": 6.84, "formation_energy_with_spin_orbit_eV_per_atom": -0.929, "band_gap_with_spin_orbit_eV": 0.0, "states_at_fermi_level_with_spin_orbit_per_eV_per_atom": 0.51, "dimensions_of_bonding": 3, "is_polar": false, "nearest_neighbours_Å": {"Os–P": 2.32, "Ru–P": 2.32, "Eu–P": 3.25}, "neighbours": {"Eu": "8 P at 3.25 Å, 4 Ru at 3.36 Å and 4 Os at 3.36 Å [distorted EuP₈ cube; 2 more P at 3.83 Å]", "Ru": "4 P at 2.32 Å, 4 Os at 2.86 Å and 4 Eu at 3.36 Å [RuP₄ tetrahedron, angles 104 to 121°]", "Os": "4 P at 2.32 Å, 4 Ru at 2.86 Å and 4 Eu at 3.36 Å [OsP₄ tetrahedron, angles 104 to 121°]", "P": "2 Ru at 2.32 Å, 2 Os at 2.32 Å and 4 Eu at 3.25 Å"}, "lowest_mixture_of_other_formulas": [{"formula": "EuOs2P2", "space_group": "I4/mmm", "share_of_atoms": 0.5, "formation_energy_eV_per_atom": -0.789, "structure_is_from": "the Materials Project"}, {"formula": "EuRu2P2", "space_group": "I4/mmm", "share_of_atoms": 0.5, "formation_energy_eV_per_atom": -1.076, "structure_is_from": "the Materials Project"}], "energy_above_that_mixture_meV_per_atom": -7}, "notes_on_the_results": {"notes": ["Through its 8 P, Eu shares faces with 4 Eu, edges with 4 Eu, 4 Ru and 4 Os, and corners with 8 Ru and 8 Os. Through its 4 P, Ru shares edges with 4 Eu and 4 Os, and corners with 8 Eu and 4 Ru (Ru–P–Ru 121°). Through its 4 P, Os shares edges with 4 Eu and 4 Ru, and corners with 8 Eu and 4 Os (Os–P–Os 121°).", "The formation energy is relative to distorted bcc Eu (antiferromagnetic in r²SCAN), hcp Ru, hcp Os and black P (measured enthalpies usually start from red P or else from white P, which lies higher).", "The relaxed crystal is itself among the listed phases, one from OQMD."]}, "run_times": {"relaxation_and_ground_state": ["The learned potential PET-OMat, first guess at the structure, which DFT may not use (5 atoms): 11 s on 4 vCPUs (AMD EPYC).", "Our DFT code, r²SCAN single point, 9 runs (spin-polarised): from 16 s (5 atoms, 128 k-points) to 59 s (10 atoms, 486 k-points) on 4 vCPUs (Intel Xeon), summing to 4.9 min.", "Our DFT code, r²SCAN single point, 2 runs (spin-polarised, light settings): 23 s (10 atoms, 288 k-points) and 29 s (20 atoms, 128 k-points) on 16 vCPUs (Intel Xeon).", "Our DFT code, r²SCAN relaxation (5 atoms, 512 k-points, spin-polarised, 6 steps): 10 s on 16 vCPUs (AMD EPYC).", "Our DFT code, r²SCAN single point with band energies (5 atoms, 972 k-points, bands at 210 k-points, spin-polarised): 30 s on 16 vCPUs (AMD EPYC).", "Our DFT code, r²SCAN single point with density of states (5 atoms, 243 k-points, 1,944-point k-mesh for the density of states, spin-polarised): 34 s on 4 vCPUs (Intel Xeon).", "Our DFT code, r²SCAN+SOC single point with density of states (5 atoms, 243 k-points, 1,944-point k-mesh for the density of states): 30 s on 16 vCPUs (Intel Xeon).", "Together these used 55 vCPU-minutes."]}}